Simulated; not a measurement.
{"material": "amorphous Si₁O₁.₂₂N₀.₅₂ on Ga₂AsSb", "family": "amorphous insulators on silicon, germanium and other cubic channels", "design": {"channel": "Ga2AsSb", "host": "Si", "guest": null, "share": 0.3, "nitrogen": 0.3}, "what": "one periodic stack of amorphous Si₁O₁.₂₂N₀.₅₂ and Ga₂AsSb(001), with two interfaces", "formula": "Ga48As20N36O82Sb20Si62", "method": "A stack is periodic, with two abrupt interfaces on Ga₂AsSb(001), and has no native oxide, interlayer, hydrogen or fixed charge. Both of the channel's faces end in Ga. The insulator has just enough extra anions to take the electrons of the faces' cut bonds. The channel is an unstrained, ordered cell of eight atoms, and not a random alloy. The insulator was melted and quenched between the faces by the learned potential PET-MAD, with every mass set to 25 u, under restraints that keep the channel whole, its back bonds free of anions, the anions apart and the film unpolarised. Then r²SCAN relaxed it for up to about eight steps at one k-point, with the channel's inner planes held, and lined up the two sides by the potentials at their atoms. The insulator's edges are medians over 6 cells of the glass alone, which PET-MAD quenched and r²SCAN relaxed. They are from PBE0 with 1/ε∞ of exact exchange, in one snapshot of PET-MAD's zero-point and 300 K vibrations. The channel's edges are HSE06's at r²SCAN's lattice, with the valence edge raised as spin–orbit coupling raises r²SCAN's. The code is our DFT code, but for the channel's lattice and spin–orbit shift and the glass's ε∞, which are VASP's.", "check_against_measurements": {"summary": "This method failed its check, against internal photoemission from one group on 12 channels and photoemission from seven groups on silicon. Between channels, a change in the insulator's conduction edge over the channel's valence edge was 0.68 eV off (root mean square), where 0.5 was allowed and predicting no change gives 0.70. A change of insulator was 0.69 eV off for electrons, against 0.64, and 0.87 for holes, against 0.92. Without silica, both were about twice as far off as predicting no change. Against internal photoemission, the conduction edges of insulators other than silica lay 0.5 eV too low on silicon, on average, and 0.5 eV too high on germanium. Barriers for holes were 0.7 eV too high on average, and Al₂O₃'s and HfO₂'s on silicon 0.9 to 2.3 eV too high. Nine of the alloy channels weren't compared, SiGe among them. The channel's gap, which the barrier for electrons subtracts, is unchecked, as are the density, the permittivity and the bonds.", "properties": {}}, "caveats": ["The potential feels no long-range field, and it sets where the ions near the interface end up, and so the interface's dipole. Melting eight pairs again in r²SCAN moved their mean barriers by up to 0.7 eV, and the standard errors leave that out.", "A stack has a gap if r²SCAN gives it over 0.3 eV at its one k-point. The others are averaged in, and the mean is unsound if they are the majority.", "By our own rule, a cell is partly crystallised if its cations' strongest Bragg peak is over half a perfect crystal's. Glassy ones have 0.15 to 0.4 of it, and some lie between.", "The hybrid's gaps of these glasses can miss those of real films by about 2 eV either way. Silica's is 9.9 eV against a measured 8.9 (Afanas'ev and Stesmans, 2000)."], "this_stack": {"electron_barrier_ev": 2.887, "hole_barrier_ev": 3.284, "r2scan_gap_at_one_k_point_ev": 0.977}, "mean_of_all_stacks": {"electron_barrier_ev": 3.509, "hole_barrier_ev": 2.662, "percent_with_a_gap": 60.0}, "partly_crystallised": false, "strongest_bragg_peak_of_the_cations": 0.122, "mean_atom_of_the_channel_faces": {"bonds_to_insulator_anions": 1.812, "bonds_to_insulator_cations": 0.125, "bonds_along_the_face": 0.125, "share_with_under_four_bonds": 0.188}, "largest_force_left_ev_angstrom": 0.442, "quench_ps": 13.8, "structure_from_learned_potential": {"lattice_angstrom": [[11.814, 0.0, 0.0], [0.0, 11.814, 0.0], [0.0, 0.0, 33.692]], "sites_fractional": [["Ga", 0.9642, 0.9926, 0.4381], ["Ga", 0.2209, 0.2934, 0.4352], ["Ga", 0.944, 0.4693, 0.4482], ["Ga", 0.2905, 0.8095, 0.4237], ["Ga", 0.4944, 0.9971, 0.4239], ["Ga", 0.7944, 0.312, 0.4401], ["Ga", 0.5083, 0.4977, 0.451], ["Ga", 0.7303, 0.81, 0.4465], ["As", 0.1, 0.3981, 0.3916], ["Sb", 0.3584, 0.1481, 0.394], ["As", 0.1171, 0.8835, 0.3918], ["Sb", 0.3804, 0.6214, 0.3979], ["As", 0.6312, 0.3902, 0.3967], ["Sb", 0.8784, 0.1444, 0.3908], ["As", 0.6229, 0.8775, 0.3869], ["Sb", 0.8638, 0.647, 0.4048], ["Ga", 0.018, 0.2552, 0.3481], ["Ga", 0.2399, 0.007, 0.3506], ["Ga", 0.007, 0.7458, 0.3528], ["Ga", 0.2411, 0.5066, 0.352], ["Ga", 0.5152, 0.2593, 0.3535], ["Ga", 0.7463, 0.007, 0.3497], ["Ga", 0.507, 0.7428, 0.35], ["Ga", 0.7448, 0.5136, 0.3541], ["As", 0.125, 0.125, 0.3068], ["Sb", 0.375, 0.375, 0.3068], ["As", 0.125, 0.625, 0.3068], ["Sb", 0.375, 0.875, 0.3068], ["As", 0.625, 0.125, 0.3068], ["Sb", 0.875, 0.375, 0.3068], ["As", 0.625, 0.625, 0.3068], ["Sb", 0.875, 0.875, 0.3068], ["Ga", 0.0087, 0.0, 0.263], ["Ga", 0.2413, 0.25, 0.263], ["Ga", 0.0087, 0.5, 0.263], ["Ga", 0.2413, 0.75, 0.263], ["Ga", 0.5087, 0.0, 0.263], ["Ga", 0.7413, 0.25, 0.263], ["Ga", 0.5087, 0.5, 0.263], ["Ga", 0.7413, 0.75, 0.263], ["As", 0.125, 0.375, 0.2191], ["Sb", 0.375, 0.125, 0.2191], ["As", 0.125, 0.875, 0.2191], ["Sb", 0.375, 0.625, 0.2191], ["As", 0.625, 0.375, 0.2191], ["Sb", 0.875, 0.125, 0.2191], ["As", 0.625, 0.875, 0.2191], ["Sb", 0.875, 0.625, 0.2191], ["Ga", 0.0087, 0.25, 0.1753], ["Ga", 0.2413, 0.0, 0.1753], ["Ga", 0.0087, 0.75, 0.1753], ["Ga", 0.2413, 0.5, 0.1753], ["Ga", 0.5087, 0.25, 0.1753], ["Ga", 0.7413, 0.0, 0.1753], ["Ga", 0.5087, 0.75, 0.1753], ["Ga", 0.7413, 0.5, 0.1753], ["As", 0.125, 0.125, 0.1315], ["Sb", 0.375, 0.375, 0.1315], ["As", 0.125, 0.625, 0.1315], ["Sb", 0.375, 0.875, 0.1315], ["As", 0.625, 0.125, 0.1315], ["Sb", 0.875, 0.375, 0.1315], ["As", 0.625, 0.625, 0.1315], ["Sb", 0.875, 0.875, 0.1315], ["Ga", 0.0051, 0.0044, 0.0908], ["Ga", 0.2337, 0.2578, 0.09], ["Ga", 0.0057, 0.5025, 0.0873], ["Ga", 0.2542, 0.7319, 0.0888], ["Ga", 0.5096, 0.9999, 0.0889], ["Ga", 0.7478, 0.2496, 0.0864], ["Ga", 0.507, 0.5029, 0.0834], ["Ga", 0.7404, 0.7498, 0.0858], ["As", 0.108, 0.3609, 0.0447], ["Sb", 0.3766, 0.1398, 0.0504], ["As", 0.1444, 0.8839, 0.0581], ["Sb", 0.3643, 0.6119, 0.0335], ["As", 0.6488, 0.3888, 0.0399], ["Sb", 0.8844, 0.1259, 0.0424], ["As", 0.6153, 0.8713, 0.0439], ["Sb", 0.8925, 0.6385, 0.039], ["Ga", 0.0699, 0.1869, 0.9991], ["Ga", 0.2658, 0.9919, 0.0111], ["Ga", 0.0418, 0.7854, 0.0086], ["Ga", 0.1966, 0.472, 0.9924], ["Ga", 0.5368, 0.2355, 0.0121], ["Ga", 0.7162, 0.0225, 0.0082], ["Ga", 0.4765, 0.7837, 0.9949], ["Ga", 0.7921, 0.495, 0.9901], ["O", 0.0545, 0.9708, 0.7326], ["O", 0.7857, 0.9895, 0.8805], ["Si", 0.3611, 0.4226, 0.7481], ["N", 0.0319, 0.2707, 0.5577], ["N", 0.9859, 0.3861, 0.8892], ["Si", 0.6957, 0.1831, 0.7974], ["O", 0.7824, 0.1867, 0.4718], ["O", 0.6879, 0.859, 0.5758], ["N", 0.1649, 0.8405, 0.8355], ["Si", 0.1182, 0.4523, 0.7759], ["O", 0.7453, 0.3886, 0.8842], ["N", 0.6592, 0.1454, 0.6059], ["O", 0.3693, 0.5581, 0.5852], ["Si", 0.5563, 0.8906, 0.6559], ["Si", 0.9525, 0.8945, 0.6522], ["O", 0.5052, 0.9824, 0.6262], ["Si", 0.4848, 0.9862, 0.8702], ["Si", 0.3793, 0.9087, 0.4995], ["O", 0.5421, 0.7336, 0.9491], ["O", 0.0186, 0.5297, 0.4903], ["Si", 0.3702, 0.156, 0.5394], ["O", 0.7547, 0.2437, 0.7596], ["O", 0.4225, 0.3873, 0.789], ["O", 0.8733, 0.8873, 0.5331], ["Si", 0.647, 0.67, 0.9293], ["Si", 0.845, 0.7121, 0.8744], ["Si", 0.6654, 0.7358, 0.5953], ["Si", 0.1853, 0.2489, 0.7294], ["Si", 0.7611, 0.5371, 0.8015], ["Si", 0.1584, 0.282, 0.5406], ["O", 0.4266, 0.5461, 0.7365], ["Si", 0.2259, 0.9497, 0.8598], ["O", 0.7884, 0.6709, 0.8252], ["Si", 0.8088, 0.7423, 0.7808], ["O", 0.4645, 0.1897, 0.6562], ["N", 0.6219, 0.9598, 0.6957], ["N", 0.9003, 0.4238, 0.9562], ["Si", 0.0831, 0.6862, 0.6621], ["Si", 0.2901, 0.8133, 0.6906], ["N", 0.9397, 0.8426, 0.6061], ["Si", 0.4965, 0.9631, 0.722], ["O", 0.2551, 0.3447, 0.9684], ["O", 0.4613, 0.1225, 0.8621], ["O", 0.7584, 0.2045, 0.8393], ["O", 0.3373, 0.5007, 0.5118], ["Si", 0.0538, 0.6293, 0.52], ["N", 0.9455, 0.8011, 0.8654], ["N", 0.1162, 0.5444, 0.9409], ["O", 0.9746, 0.0046, 0.9288], ["O", 0.1615, 0.1486, 0.6971], ["Si", 0.6762, 0.9013, 0.886], ["O", 0.5546, 0.5192, 0.6313], ["O", 0.7225, 0.6062, 0.9618], ["Si", 0.9384, 0.3004, 0.9314], ["Si", 0.3252, 0.3732, 0.4932], ["N", 0.7013, 0.0317, 0.5252], ["O", 0.1679, 0.1855, 0.7726], ["N", 0.74, 0.1714, 0.6847], ["O", 0.2988, 0.7317, 0.7283], ["N", 0.3442, 0.8747, 0.9823], ["Si", 0.7355, 0.8934, 0.5321], ["O", 0.4388, 0.1457, 0.581], ["N", 0.7239, 0.7649, 0.8986], ["O", 0.6048, 0.5674, 0.8982], ["O", 0.0866, 0.9051, 0.5515], ["Si", 0.4368, 0.2042, 0.7034], ["O", 0.9989, 0.7864, 0.6797], ["Si", 0.0997, 0.9746, 0.9441], ["O", 0.7057, 0.3565, 0.6341], ["Si", 0.6982, 0.1497, 0.5552], ["Si", 0.2341, 0.5848, 0.9136], ["N", 0.9307, 0.8264, 0.7824], ["O", 0.2919, 0.6929, 0.9364], ["O", 0.4369, 0.8604, 0.6881], ["O", 0.2507, 0.8644, 0.5055], ["O", 0.223, 0.6259, 0.8687], ["O", 0.1672, 0.6038, 0.5468], ["O", 0.2047, 0.3172, 0.8875], ["O", 0.9898, 0.0482, 0.7971], ["N", 0.6824, 0.4146, 0.7079], ["O", 0.0601, 0.9696, 0.4783], ["O", 0.7293, 0.5824, 0.6717], ["O", 0.0499, 0.2162, 0.8405], ["N", 0.588, 0.9114, 0.8436], ["O", 0.576, 0.2461, 0.8007], ["Si", 0.9463, 0.9617, 0.7619], ["Si", 0.9327, 0.1986, 0.5777], ["O", 0.8318, 0.9523, 0.6649], ["N", 0.5764, 0.6597, 0.5648], ["Si", 0.7769, 0.5276, 0.7132], ["O", 0.506, 0.9191, 0.7668], ["O", 0.7876, 0.6742, 0.6024], ["N", 0.3289, 0.2962, 0.7214], ["O", 0.9518, 0.6583, 0.5512], ["N", 0.5206, 0.36, 0.8641], ["Si", 0.5588, 0.7202, 0.515], ["O", 0.5404, 0.4261, 0.5619], ["O", 0.1976, 0.0601, 0.8336], ["Si", 0.9607, 0.9319, 0.5669], ["O", 0.9447, 0.0587, 0.5806], ["O", 0.5518, 0.2478, 0.7237], ["Si", 0.5409, 0.3406, 0.524], ["Si", 0.6872, 0.272, 0.7181], ["O", 0.0171, 0.6397, 0.6234], ["Si", 0.3229, 0.6238, 0.757], ["O", 0.4611, 0.8184, 0.5224], ["Si", 0.1256, 0.0159, 0.6951], ["O", 0.4179, 0.0742, 0.7201], ["Si", 0.7405, 0.2408, 0.8852], ["N", 0.1469, 0.0572, 0.9818], ["N", 0.1086, 0.8311, 0.9593], ["Si", 0.2482, 0.805, 0.957], ["O", 0.0214, 0.5378, 0.7599], ["O", 0.1871, 0.969, 0.9061], ["O", 0.804, 0.9609, 0.4565], ["O", 0.084, 0.6696, 0.8119], ["O", 0.1209, 0.4144, 0.8218], ["Si", 0.0273, 0.4837, 0.7153], ["N", 0.3941, 0.9002, 0.4495], ["O", 0.3619, 0.9275, 0.8641], ["O", 0.3952, 0.0372, 0.516], ["Si", 0.6212, 0.4621, 0.8699], ["Si", 0.2087, 0.7028, 0.8293], ["N", 0.6306, 0.4856, 0.8187], ["N", 0.8528, 0.1975, 0.9123], ["O", 0.2374, 0.1679, 0.5489], ["O", 0.3991, 0.2614, 0.9204], ["Si", 0.7589, 0.0267, 0.6966], ["O", 0.8149, 0.217, 0.5537], ["O", 0.2127, 0.745, 0.6584], ["O", 0.2394, 0.9377, 0.6958], ["Si", 0.2938, 0.3495, 0.923], ["O", 0.7028, 0.8284, 0.7778], ["N", 0.6227, 0.1985, 0.91], ["Si", 0.9221, 0.7011, 0.5951], ["O", 0.0727, 0.7462, 0.4944], ["O", 0.3653, 0.394, 0.4471], ["N", 0.8615, 0.4511, 0.8166], ["O", 0.3264, 0.4828, 0.9148], ["N", 0.583, 0.1076, 0.9877], ["N", 0.4114, 0.2805, 0.517], ["O", 0.0509, 0.9913, 0.6562], ["Si", 0.9834, 0.5098, 0.9254], ["Si", 0.508, 0.5406, 0.5849], ["Si", 0.6198, 0.9255, 0.7952], ["O", 0.0461, 0.2432, 0.9499], ["Si", 0.1002, 0.125, 0.809], ["O", 0.6044, 0.7761, 0.6379], ["Si", 0.0966, 0.332, 0.8591], ["O", 0.8838, 0.2233, 0.6239], ["Si", 0.0227, 0.7927, 0.8252], ["Si", 0.8496, 0.0478, 0.9193], ["O", 0.8341, 0.0059, 0.7375], ["Si", 0.7517, 0.2244, 0.6358], ["N", 0.8909, 0.5789, 0.892], ["Si", 0.8746, 0.4566, 0.864], ["N", 0.7762, 0.6103, 0.7564], ["Si", 0.2704, 0.5151, 0.5542], ["O", 0.6137, 0.2312, 0.5326], ["O", 0.2243, 0.39, 0.5643], ["Si", 0.6586, 0.467, 0.6577], ["O", 0.8996, 0.4746, 0.7006], ["O", 0.5995, 0.0685, 0.4537], ["N", 0.0946, 0.3613, 0.7332], ["N", 0.2458, 0.5022, 0.7619], ["Si", 0.1153, 0.8736, 0.5061], ["N", 0.565, 0.9688, 0.9128], ["O", 0.1002, 0.5729, 0.6886], ["N", 0.7532, 0.0179, 0.9539], ["O", 0.3193, 0.6827, 0.801], ["Si", 0.5363, 0.3708, 0.8131], ["Si", 0.5181, 0.1199, 0.6177], ["O", 0.5285, 0.632, 0.4805], ["Si", 0.7185, 0.0678, 0.4755], ["O", 0.5855, 0.4054, 0.4854], ["Si", 0.4963, 0.2343, 0.8881], ["Si", 0.6241, 0.0759, 0.941], ["N", 0.1936, 0.3157, 0.4902], ["N", 0.68, 0.7951, 0.4997], ["O", 0.673, 0.0512, 0.7885]]}, "structure_after_r2scan": {"lattice_angstrom": [[11.814, 0.0, 0.0], [0.0, 11.814, 0.0], [0.0, 0.0, 33.692]], "sites_fractional": [["Ga", 0.9913, 0.9604, 0.4359], ["Ga", 0.2254, 0.2792, 0.4351], ["Ga", 0.9457, 0.4617, 0.4492], ["Ga", 0.2993, 0.7991, 0.4248], ["Ga", 0.5017, 0.9894, 0.4232], ["Ga", 0.7598, 0.3386, 0.4507], ["Ga", 0.5207, 0.4826, 0.4455], ["Ga", 0.7377, 0.794, 0.4429], ["As", 0.1001, 0.3923, 0.3954], ["Sb", 0.3645, 0.141, 0.3953], ["As", 0.1284, 0.8707, 0.3898], ["Sb", 0.3826, 0.6129, 0.3981], ["As", 0.637, 0.3831, 0.392], ["Sb", 0.8846, 0.1205, 0.3986], ["As", 0.6251, 0.8679, 0.3856], ["Sb", 0.8695, 0.6383, 0.4047], ["Ga", 0.0129, 0.2577, 0.3505], ["Ga", 0.2436, 0.0081, 0.3501], ["Ga", 0.0057, 0.741, 0.3516], ["Ga", 0.2398, 0.5041, 0.3522], ["Ga", 0.5112, 0.2539, 0.3516], ["Ga", 0.7428, 0.0032, 0.3503], ["Ga", 0.5023, 0.7383, 0.3491], ["Ga", 0.7489, 0.5141, 0.3521], ["As", 0.125, 0.125, 0.3068], ["Sb", 0.375, 0.375, 0.3068], ["As", 0.125, 0.625, 0.3068], ["Sb", 0.375, 0.875, 0.3068], ["As", 0.625, 0.125, 0.3068], ["Sb", 0.875, 0.375, 0.3068], ["As", 0.625, 0.625, 0.3068], ["Sb", 0.875, 0.875, 0.3068], ["Ga", 0.0087, 0.0, 0.263], ["Ga", 0.2413, 0.25, 0.263], ["Ga", 0.0087, 0.5, 0.263], ["Ga", 0.2413, 0.75, 0.263], ["Ga", 0.5087, 0.0, 0.263], ["Ga", 0.7413, 0.25, 0.263], ["Ga", 0.5087, 0.5, 0.263], ["Ga", 0.7413, 0.75, 0.263], ["As", 0.125, 0.375, 0.2191], ["Sb", 0.375, 0.125, 0.2191], ["As", 0.125, 0.875, 0.2191], ["Sb", 0.375, 0.625, 0.2191], ["As", 0.625, 0.375, 0.2191], ["Sb", 0.875, 0.125, 0.2191], ["As", 0.625, 0.875, 0.2191], ["Sb", 0.875, 0.625, 0.2191], ["Ga", 0.0087, 0.25, 0.1753], ["Ga", 0.2413, 0.0, 0.1753], ["Ga", 0.0087, 0.75, 0.1753], ["Ga", 0.2413, 0.5, 0.1753], ["Ga", 0.5087, 0.25, 0.1753], ["Ga", 0.7413, 0.0, 0.1753], ["Ga", 0.5087, 0.75, 0.1753], ["Ga", 0.7413, 0.5, 0.1753], ["As", 0.125, 0.125, 0.1315], ["Sb", 0.375, 0.375, 0.1315], ["As", 0.125, 0.625, 0.1315], ["Sb", 0.375, 0.875, 0.1315], ["As", 0.625, 0.125, 0.1315], ["Sb", 0.875, 0.375, 0.1315], ["As", 0.625, 0.625, 0.1315], ["Sb", 0.875, 0.875, 0.1315], ["Ga", 0.0071, 0.0028, 0.091], ["Ga", 0.2374, 0.2538, 0.089], ["Ga", 0.0068, 0.5008, 0.0877], ["Ga", 0.2566, 0.7286, 0.0887], ["Ga", 0.5113, 0.997, 0.0879], ["Ga", 0.7489, 0.2479, 0.0861], ["Ga", 0.5074, 0.5005, 0.0827], ["Ga", 0.74, 0.7476, 0.0856], ["As", 0.1041, 0.3526, 0.0445], ["Sb", 0.3739, 0.1303, 0.0474], ["As", 0.1463, 0.8803, 0.0588], ["Sb", 0.3613, 0.6054, 0.032], ["As", 0.6478, 0.3815, 0.0382], ["Sb", 0.8849, 0.1204, 0.0414], ["As", 0.6113, 0.8616, 0.0421], ["Sb", 0.8903, 0.6307, 0.0385], ["Ga", 0.0701, 0.1771, 0.9982], ["Ga", 0.267, 0.9768, 0.0085], ["Ga", 0.0436, 0.7745, 0.011], ["Ga", 0.1958, 0.46, 0.992], ["Ga", 0.5392, 0.2232, 0.0113], ["Ga", 0.7222, 0.0078, 0.0081], ["Ga", 0.4683, 0.7724, 0.9907], ["Ga", 0.7934, 0.4824, 0.9896], ["O", 0.0657, 0.9434, 0.7334], ["O", 0.7903, 0.9728, 0.8788], ["Si", 0.3693, 0.3966, 0.7474], ["N", 0.0592, 0.2486, 0.5596], ["N", 0.9897, 0.37, 0.8881], ["Si", 0.701, 0.1631, 0.7961], ["O", 0.7993, 0.1674, 0.4525], ["O", 0.7068, 0.842, 0.5728], ["N", 0.1731, 0.814, 0.8356], ["Si", 0.1277, 0.4278, 0.7753], ["O", 0.7477, 0.3715, 0.8825], ["N", 0.6819, 0.1245, 0.6036], ["O", 0.3931, 0.5373, 0.5833], ["Si", 0.5716, 0.8696, 0.6541], ["Si", 0.966, 0.8689, 0.6519], ["O", 0.5242, 0.9633, 0.6243], ["Si", 0.4905, 0.9702, 0.8701], ["Si", 0.3984, 0.8864, 0.498], ["O", 0.5412, 0.7171, 0.9464], ["O", 0.0341, 0.5062, 0.4904], ["Si", 0.3957, 0.135, 0.5372], ["O", 0.7631, 0.2233, 0.7587], ["O", 0.4241, 0.3616, 0.7895], ["O", 0.8943, 0.8644, 0.5315], ["Si", 0.6482, 0.6545, 0.9276], ["Si", 0.8485, 0.6944, 0.8737], ["Si", 0.684, 0.7191, 0.5926], ["Si", 0.1968, 0.2207, 0.7308], ["Si", 0.7652, 0.5175, 0.8005], ["Si", 0.1832, 0.2622, 0.5408], ["O", 0.4382, 0.5181, 0.7364], ["Si", 0.2332, 0.9203, 0.8611], ["O", 0.7914, 0.6514, 0.824], ["Si", 0.8145, 0.7222, 0.7799], ["O", 0.4842, 0.1698, 0.6542], ["N", 0.635, 0.9368, 0.6946], ["N", 0.9011, 0.4089, 0.9551], ["Si", 0.0942, 0.6592, 0.6619], ["Si", 0.3033, 0.787, 0.6893], ["N", 0.9567, 0.8192, 0.6054], ["Si", 0.5079, 0.9406, 0.7199], ["O", 0.2561, 0.3311, 0.969], ["O", 0.4614, 0.1058, 0.8631], ["O", 0.7616, 0.1849, 0.8383], ["O", 0.3601, 0.4785, 0.5107], ["Si", 0.0727, 0.6063, 0.5193], ["N", 0.9508, 0.7803, 0.8637], ["N", 0.1175, 0.5305, 0.9401], ["O", 0.9838, 0.9928, 0.9216], ["O", 0.1736, 0.12, 0.6988], ["Si", 0.6813, 0.8854, 0.8852], ["O", 0.5769, 0.4936, 0.6275], ["O", 0.7246, 0.5914, 0.9598], ["Si", 0.9398, 0.2856, 0.9307], ["Si", 0.3495, 0.3519, 0.4913], ["N", 0.7298, 0.0155, 0.5209], ["O", 0.1812, 0.1583, 0.7749], ["N", 0.7546, 0.1489, 0.6834], ["O", 0.3176, 0.7056, 0.7267], ["N", 0.3409, 0.8645, 0.9771], ["Si", 0.7568, 0.874, 0.5289], ["O", 0.4664, 0.1309, 0.5784], ["N", 0.7275, 0.7486, 0.8972], ["O", 0.6087, 0.5518, 0.8958], ["O", 0.1077, 0.874, 0.5516], ["Si", 0.4497, 0.1818, 0.7014], ["O", 0.0093, 0.7591, 0.6793], ["Si", 0.0934, 0.9564, 0.946], ["O", 0.7307, 0.3344, 0.632], ["Si", 0.7254, 0.1289, 0.5532], ["Si", 0.2343, 0.5718, 0.9124], ["N", 0.9369, 0.805, 0.7819], ["O", 0.2837, 0.6921, 0.9283], ["O", 0.4501, 0.8384, 0.6853], ["O", 0.269, 0.8411, 0.5027], ["O", 0.2231, 0.5919, 0.8654], ["O", 0.1875, 0.5797, 0.5454], ["O", 0.2106, 0.3044, 0.8879], ["O", 0.9991, 0.0263, 0.7972], ["N", 0.6946, 0.3918, 0.7054], ["O", 0.0758, 0.9463, 0.4796], ["O", 0.7467, 0.5598, 0.6699], ["O", 0.0561, 0.199, 0.8406], ["N", 0.5928, 0.897, 0.8425], ["O", 0.581, 0.2254, 0.7993], ["Si", 0.9558, 0.9397, 0.762], ["Si", 0.9593, 0.1733, 0.5775], ["O", 0.8449, 0.9272, 0.6645], ["N", 0.5976, 0.6404, 0.5624], ["Si", 0.7888, 0.5048, 0.7121], ["O", 0.5129, 0.8971, 0.7649], ["O", 0.8036, 0.6541, 0.6007], ["N", 0.3396, 0.2701, 0.7206], ["O", 0.9713, 0.6383, 0.5502], ["N", 0.5251, 0.3413, 0.8631], ["Si", 0.579, 0.6985, 0.5128], ["O", 0.5654, 0.4095, 0.5563], ["O", 0.1932, 0.0363, 0.8407], ["Si", 0.9816, 0.9062, 0.566], ["O", 0.9705, 0.0339, 0.5792], ["O", 0.564, 0.2244, 0.7223], ["Si", 0.5688, 0.3186, 0.5205], ["Si", 0.699, 0.2497, 0.7165], ["O", 0.0302, 0.6135, 0.6227], ["Si", 0.3342, 0.5976, 0.756], ["O", 0.4775, 0.7922, 0.5199], ["Si", 0.1377, 0.988, 0.6962], ["O", 0.4293, 0.0511, 0.7168], ["Si", 0.7431, 0.2237, 0.884], ["N", 0.1441, 0.0449, 0.9805], ["N", 0.1023, 0.8165, 0.9615], ["Si", 0.2424, 0.8086, 0.9475], ["O", 0.0301, 0.5108, 0.7589], ["O", 0.201, 0.9183, 0.9107], ["O", 0.8177, 0.942, 0.4523], ["O", 0.09, 0.6482, 0.8091], ["O", 0.1295, 0.3939, 0.8213], ["Si", 0.0381, 0.455, 0.7147], ["N", 0.4105, 0.8845, 0.4483], ["O", 0.3693, 0.9075, 0.8639], ["O", 0.418, 0.0127, 0.5162], ["Si", 0.624, 0.4449, 0.8684], ["Si", 0.2146, 0.6757, 0.8277], ["N", 0.634, 0.4653, 0.8169], ["N", 0.8562, 0.1824, 0.9106], ["O", 0.2638, 0.1483, 0.5472], ["O", 0.4039, 0.2503, 0.9209], ["Si", 0.7726, 0.0039, 0.6958], ["O", 0.8443, 0.1924, 0.5515], ["O", 0.2237, 0.7186, 0.6578], ["O", 0.2514, 0.9096, 0.6965], ["Si", 0.2978, 0.338, 0.9241], ["O", 0.7092, 0.8091, 0.777], ["N", 0.6267, 0.1823, 0.9094], ["Si", 0.9387, 0.6781, 0.5941], ["O", 0.0921, 0.7212, 0.4928], ["O", 0.3916, 0.3771, 0.446], ["N", 0.8665, 0.433, 0.8155], ["O", 0.3297, 0.4723, 0.9172], ["N", 0.5918, 0.0962, 0.9873], ["N", 0.4399, 0.2575, 0.5132], ["O", 0.064, 0.9655, 0.6569], ["Si", 0.9852, 0.4944, 0.9248], ["Si", 0.5314, 0.5205, 0.5817], ["Si", 0.6252, 0.9064, 0.7941], ["O", 0.0491, 0.2304, 0.9485], ["Si", 0.1072, 0.1032, 0.8112], ["O", 0.6207, 0.7568, 0.6351], ["Si", 0.1023, 0.3152, 0.8594], ["O", 0.9052, 0.196, 0.6231], ["Si", 0.0294, 0.769, 0.8242], ["Si", 0.8543, 0.0328, 0.9171], ["O", 0.8458, 0.9857, 0.737], ["Si", 0.7734, 0.2012, 0.6347], ["N", 0.8933, 0.5617, 0.8907], ["Si", 0.8788, 0.4394, 0.8629], ["N", 0.7838, 0.5893, 0.7551], ["Si", 0.2932, 0.4939, 0.5528], ["O", 0.6492, 0.2146, 0.5283], ["O", 0.2512, 0.3685, 0.5643], ["Si", 0.6789, 0.4435, 0.6552], ["O", 0.91, 0.4468, 0.7003], ["O", 0.6113, 0.055, 0.4536], ["N", 0.1056, 0.3333, 0.7337], ["N", 0.2544, 0.4782, 0.7601], ["Si", 0.1339, 0.8477, 0.5057], ["N", 0.5721, 0.9539, 0.9121], ["O", 0.1102, 0.5455, 0.6881], ["N", 0.762, 0.0013, 0.9529], ["O", 0.3262, 0.658, 0.7997], ["Si", 0.5406, 0.3494, 0.8123], ["Si", 0.5403, 0.1004, 0.616], ["O", 0.5543, 0.6043, 0.4794], ["Si", 0.7356, 0.0477, 0.4706], ["O", 0.622, 0.3792, 0.4807], ["Si", 0.4994, 0.2182, 0.8885], ["Si", 0.6314, 0.0606, 0.941], ["N", 0.2165, 0.2978, 0.4902], ["N", 0.6967, 0.7777, 0.4971], ["O", 0.6782, 0.0317, 0.7859]]}, "definitions": "The barrier for holes is the channel's valence edge less the insulator's, and that for electrons is the insulator's conduction edge less the channel's. By our own rule, the glass's valence edge passes over one filled level for every 20 anions, which in oxides usually puts it 0.2 to 0.7 eV under the highest, and with nitrogen can put it further. Its conduction edge passes over up to as many empty levels that are spread over fewer than ten atoms.", "run_times": ["r²SCAN and HSE06 on the channel's crystal in our DFT code (8 atoms): 91 s on 16 vCPUs (AMD EPYC).", "melt, quench and vibrations of the glass with PET-MAD, 6 runs (118 atoms): 2,823 to 2,901 s each on 4 vCPUs (AMD EPYC).", "r²SCAN relaxation of the glass in our DFT code, 6 runs (118 atoms): 81 to 374 s each on 16 vCPUs (AMD EPYC, Intel Xeon).", "levels of the glass in our DFT code, once with HSE06 and twice with dielectric-dependent PBE0, 6 runs (118 atoms): 159 to 203 s each on 16 vCPUs (AMD EPYC).", "melt and quench of the insulator on the channel with PET-MAD, 10 runs (268 atoms): 738 to 1,572 s each on 16 vCPUs (AMD EPYC, Intel Xeon).", "r²SCAN relaxation of the stack in our DFT code, 10 runs (268 atoms): 300 to 610 s each on 16 vCPUs (AMD EPYC, Intel Xeon)."]}